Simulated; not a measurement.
{"formula": "RuP2", "space_group": "Pnnm", "property": "point defect", "of": {"defect": "P vacancy"}, "method": {"name": "r²SCAN supercell at one k-point, searched from several starting structures in PBEsol, corrected for its size, and set against HSE06's band edges", "program": "VASP 6.6.1, with our DFT code for the band edges and the permittivity, and pydefect 0.10.1 for the correction", "known_error": "This sort of defect wasn't checked systematically, but donors' levels deeper than 0.1 eV were 0.4 eV from measured ones on average, and anion vacancies' 0.6 eV; formation energies were 0.5 eV off for Schottky and Frenkel pairs, nearly all in halides, and a like calculation of neutral oxygen vacancies was 0.8 eV off."}, "notes": ["Charges from +3 to −3 were calculated, in a supercell of 48 atoms whose images lie 9.7 Å apart. There, at one mean-value k-point, away from Γ, VASP relaxed 18 defect structures with PBEsol, and then, with r²SCAN, the best at each charge that the defect held. A relaxation stops, often at its first step in the second functional, once it is predicted to gain under 4 meV more in the first or 8 meV in the second, and that gain is counted. One that runs out of steps may have up to 50 meV left. The size correction (after Kumagai and Oba) uses a static permittivity of 26 to 33 by axis."], "caution": "Some of these results are doubtful; see the notes after them.", "values": {"host_band_gap_eV": 1.06, "stable_charges": null, "transition_levels": [{"charges": "0/-1", "above_valence_band_eV": null, "below_conduction_band_eV": null}], "formation_energy_with_fermi_level_at_valence_band_top_eV": {"0": null, "-1": 3.8, "-2": 4.96, "-3": 6.25}, "formation_energy_with_fermi_level_in_mid_gap_eV": 3.27, "growth_for_these_energies": {"favours_the_defect": "most", "chemical_potentials_from_elements_at_0_K_eV": {"P": -0.81}, "in_equilibrium_with": ["solid RuP from the Materials Project"]}, "opposite_growth": {"chemical_potentials_from_elements_at_0_K_eV": {"P": -0.35}, "in_equilibrium_with": ["solid RuP₃ from the Materials Project"], "adds_to_formation_energy_eV": 0.46}}, "structure": {"cell": {"a": 5.116, "b": 5.902, "c": 2.896}, "sites": [["Ru", "2a", 0, 0, 0], ["P", "4g", 0.1628, 0.3736, 0]], "relaxed_in": "r²SCAN", "starting_structure": "a measured one from the Crystallography Open Database"}, "ground_state": {"method": "r²SCAN", "program": "our DFT code", "energy_above_hull_meV_per_atom": 0, "magnetic_order": "none"}, "notes_on_the_results": {"notes": ["Aligned by the mean electrostatic potential, HSE06's valence-band top lies 0.35 eV below r²SCAN's, and its conduction-band bottom 0.07 eV above r²SCAN's, whose gap is 0.63 eV with the supercell's settings. Unless it is said below, a deep level stays put while those edges move, so its depth changes by that edge's shift.", "The level (0/−1) isn't settled: at a charge of 0, its hole might trap itself in so polar a crystal, and no distortion that would trap it was calculated. At a charge of +1 the hole has a wide orbital made of the band's own states, so that hole's energy is counted from the valence-band top, and moves with it from r²SCAN to HSE06.", "At a charge of +1, its nearest P (at first 2.24 Å away) moves about 0.35 Å outwards, and its 3 nearest Ru (at first 2.37 Å away) move about 0.1 Å outwards. At a charge of −1, its nearest P (at first 2.24 Å away) moves about 0.35 Å outwards, and its 3 nearest Ru (at first 2.37 Å away) move about 0.1 Å outwards.", "At a charge of −3 it or the atoms near it can rearrange, but the best such structure that was found misses being stable by 0.33 eV where it comes nearest: its nearest P (at first 2.24 Å away) moves about 0.45 Å inwards, and its 3 nearest Ru (at first 2.37 Å away) move about 0.1 Å outwards.", "This method has missed carriers that trap themselves on low-spin Co in its oxides, so it may miss one on Ru here, and a level near a band edge may in truth be deeper. Not every starting structure settled in the search for a distortion that traps an electron at a charge of +1, so a lower state at a charge of 0 may have been missed.", "These further numbers aren't settled. A state at a charge of 0 isn't counted, since a carrier might trap itself more deeply. If it is counted, then by r²SCAN's own states, at +3, +2, +1, 0, −1, −2 and −3, (0/−1) lies 0.30 eV below the conduction-band bottom. The formation energy in mid-gap is then 3.05 eV, under the conditions of growth that favour the defect most.", "A separate search, for the crystal's doping limits, found this defect lower, with a formation energy at the valence-band top of 3.11 eV at a charge of +1. So which charges are stable isn't settled, nor is any level or energy that this undercuts. Whether a charge more positive than 0 is stable isn't known, since that turns on an energy that this method can't give.", "These numbers aren't settled, and are only for information. The charges that came out stable are +1 and −1. With the Fermi level at the valence-band top, the formation energy came out at 3.92 eV at a charge of +3, 3.56 eV at +2, 3.33 eV at +1 and 3.80 eV or less at 0. A bound isn't a run's energy, but that of the next charge with a weakly bound carrier added. Counted from the valence-band top, the runs put the level (+1/−1) at 0.23 eV.", "The remaining notes are on the crystal's structure and ground state.", "At its size, the gap in r²SCAN is typically 20 to 40% too narrow, by our tests, and can be under half the real one."]}, "run_times": {"this_property": ["Our DFT code, r²SCAN single point (6 atoms, 108 k-points): 4 s on 4 vCPUs (AMD EPYC).", "Our DFT code, HSE06 single point with band energies (6 atoms, 250 k-points, bands at 5 k-points): 52 s on 16 vCPUs (AMD EPYC).", "Our DFT code, r²SCAN single point with band energies (6 atoms, 250 k-points, bands at 4 k-points): 5 s on 4 vCPUs (AMD EPYC).", "Our DFT code, r²SCAN DFPT Γ-point phonons, permittivity and Born charges with their ground state (6 atoms, 270 k-points, further k-points of its own for the field's response): 18 s on 16 vCPUs (AMD EPYC).", "pydefect, finite-size charge corrections, 22 runs: 2 to 3 s each on 4 vCPUs, summing to 56 s.", "Its runs, timed or not, include those on the perfect crystal, and any on an element, but not those behind its hull of competing phases."]}}